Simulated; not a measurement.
{"formula": "Ba3MgSi2O8", "space_group": "P-3", "property": "surface energy and band edges", "of": {"face": "(1 1 -2 1)", "terminations": ["Ba5O2 (out of Ba9O4), with O at 0.17 Å beneath it as cut", "Ba4O2 (out of Ba9O4), with O at 0.16 Å beneath it as cut"]}, "method": {"name": "r²SCAN on a slab", "program": "dft"}, "notes": ["The cut shares one plane's atoms unevenly between the two sides, and a face that ends in a whole plane can have very different values.", "The cut breaks 25.8 Ba–O (2.79 to 3.26 Å) and 4.1 Mg–O (2.11 to 2.17 Å) bonds per nm², for the two new faces together.", "The slab's two sides differ, so its energy and stress are their means, and any pair of numbers is in the order of the terminations.", "The slab is bare and stoichiometric. A learned potential (PET-OMat) chose its cut.", "The remaining notes are on the crystal's structure and ground state.", "The gap in r²SCAN is typically 20 to 30% too narrow, by our tests."], "caution": "Some of these results are doubtful; see the notes after them.", "values": {"mean_surface_energy_J_per_m2": null, "ionisation_energy_eV": null, "electron_affinity_eV": null}, "structure": {"cell": {"a": 9.727, "c": 7.284}, "sites": [["Ba", "1a", 0, 0, 0], ["Ba", "2d", "1/3", "2/3", 0.0085], ["Ba", "6g", 0.0021, 0.3341, 0.6811], ["Mg", "1b", 0, 0, 0.5], ["Mg", "2d", "1/3", "2/3", 0.5178], ["Si", "6g", 0.0093, 0.3379, 0.2427], ["O", "6g", 0.0013, 0.8254, 0.6756], ["O", "6g", 0.0514, 0.3572, 0.0275], ["O", "6g", 0.1562, 0.6656, 0.701], ["O", "6g", 0.1558, 0.4903, 0.3513]], "relaxed_in": "r²SCAN", "starting_structure": "a calculated one from the Materials Project", "slab": {"atoms": 210, "thickness_A": 20.2, "surface_cell": {"a": 12.15, "b": 12.15, "gamma": 87.8}}}, "ground_state": {"method": "r²SCAN", "program": "dft", "energy_above_hull_meV_per_atom": 3, "magnetic_order": "none"}, "notes_on_the_results": {"notes": ["Those differ slightly, which adds to the error of any difference between the runs, and can by itself fail a check.", "As cut, the slab has an electric field inside, from a polar cut or from charge that passes between its sides, and it wasn't relaxed. Another termination of this face needn't have one. Such a field tilts a slab's levels, and makes its energy depend on its thickness. So its figures are unreliable, and none is given as a value."], "on_the_method": {"known_error": "None applies, since it gives no value."}}, "run_times": {"this_property": ["The learned potential PET-OMat, first guess at the structure, which DFT may not use (42 atoms): 12 s on 4 vCPUs (Intel Xeon).", "The learned potential PET-OMat, screening and relaxations of candidate slabs, 6 runs: from 2.3 min (at most 128 atoms, 1 face) to 12 min (at most 200 atoms, 4 faces) on 16 vCPUs (AMD EPYC), summing to 34 min.", "r²SCAN relaxation in a fixed cell, 2 runs (6 k-points, cell with vacuum): 36 s (84 atoms, 6 steps) and 71 s (126 atoms, 7 steps) on 16 vCPUs (Intel Xeon).", "r²SCAN single point, 16 runs: from 13 s (42 atoms, 3×3×3 k-mesh) to 16 min (126 atoms, 30 k-points, cell with vacuum) on 16 vCPUs (Intel Xeon), summing to 57 min.", "r²SCAN single point (42 atoms, 24 k-points): 44 s on 4 vCPUs (Intel Xeon).", "r²SCAN single point with band energies (126 atoms, 9 k-points, bands at 17 k-points, cell with vacuum): 4.0 min on 16 vCPUs (Intel Xeon).", "r²SCAN single point with band energies, 2 runs (42 atoms, bands at 1 k-point): 25 s (9 k-points) and 28 s (12 k-points) on 4 vCPUs (Intel Xeon).", "r²SCAN single point (210 atoms, 4 k-points, cell with vacuum): 31 min on 16 vCPUs (Intel Xeon).", "r²SCAN single point (210 atoms, 25 k-points, cell with vacuum): 4.6 h on 32 vCPUs (Intel Xeon).", "HSE06 single point (42 atoms, 9 k-points): 22 s on 16 vCPUs (AMD EPYC).", "Together these used 183 vCPU-hours.", "These runs were for 5 cuts of its faces together."]}}